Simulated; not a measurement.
{"formula": "In3AsSe3", "space_group": "Pmn2_1", "property": "relaxed structure and formation energy", "method": {"name": "r²SCAN+rVV10", "program": "dft", "known_error": "On compounds with a large volume per atom in our tests, it missed measured formation enthalpies by 0.06 eV per atom and volumes by 1.7% on average. Its competing phases and elements may have used any of our builds. Put on one zero, their energies agreed within 0.13 meV per atom in nine of ten, but about one magnetic run in fifty ended in another state."}, "notes": ["A learned potential took the relaxation's first steps, and DFT finished it. No distortion of lower symmetry was looked for, except any that an order of spins or orbitals brings, so the crystal may be unstable against one.", "The hull is built from a list of measured and predicted phases of these elements, in the same method. Most of those were relaxed by a learned potential and then loosely by DFT, which in a few left the potential's cell as it was.", "A label such as In1 counts that element's sites, in the structure's order.", "The formation energy is relative to fcc In, grey As and trigonal Se.", "The relaxed crystal is itself among the listed phases, one from the Materials Project."], "caution": "Some of these results are doubtful; see the notes after them.", "structure": {"cell": {"a": 4.159, "b": 16.59, "c": 5.913}, "sites": [["In", "2a", 0, 0.0657, 0], ["In", "2a", 0, 0.3004, 0.0016], ["In", "2a", 0, 0.566, 0.0095], ["As", "2a", 0, 0.433, 0.2455], ["Se", "2a", 0, 0.1826, 0.2727], ["Se", "2a", 0, 0.7041, 0.2231], ["Se", "2a", 0, 0.9282, 0.2207]], "relaxed_in": "r²SCAN+rVV10", "before_relaxation": {"source": "a calculated one from the Alexandria database", "space_group": "Pmn2_1", "cell": {"a": 4.233, "b": 16.897, "c": 6.071}, "sites": [["In", "2a", 0, 0.0653, 0], ["In", "2a", 0, 0.3019, 0.0021], ["In", "2a", 0, 0.5648, 0.0098], ["As", "2a", 0, 0.4331, 0.2489], ["Se", "2a", 0, 0.1831, 0.2635], ["Se", "2a", 0, 0.7011, 0.2277], ["Se", "2a", 0, 0.9298, 0.2249]]}}, "values": {"formation_energy_eV_per_atom": -0.567, "energy_above_hull_meV_per_atom": 18, "cohesive_energy_eV_per_atom": 3.3, "band_gap_eV": 0.52, "gap_is_direct": true, "least_direct_gap_eV": 0.52, "density_g_per_cm3": 5.34, "volume_Å3_per_atom": 29.14, "magnetic_order": "none", "dimensions_of_bonding": 3, "is_polar": true, "nearest_neighbours_Å": {"In–Se": 2.52, "In–As": 2.6}, "neighbours": {"In1": "4 Se (1 at 2.52, 1 at 2.63 and 2 at 2.66 Å) [InSe₄ tetrahedron, angles 103 to 112°]", "In2": "3 Se (1 at 2.53 and 2 at 2.65 Å) and 1 As at 2.63 Å [InSe₃As tetrahedron, angles 103 to 112°]", "In3": "3 As (2 at 2.60 and 1 at 2.61 Å) and 1 Se at 2.62 Å [InAs₃Se tetrahedron, angles 106 to 119°]", "As": "4 In (2 at 2.60, 1 at 2.61 and 1 at 2.63 Å)", "Se1": "2 In at 2.52 and 2.53 Å (101° apart)", "Se2 and Se3": "3 In at 2.62 to 2.66 Å"}, "shortest_distances_of_other_pairs_Å": {"In–In": 3.89}, "lowest_mixture_of_other_formulas": [{"formula": "In2Se3", "space_group": "I4_1/amd", "share_of_atoms": 0.714, "formation_energy_eV_per_atom": -0.674, "structure_is_by_analogy": true}, {"formula": "InAs", "space_group": "F-43m", "share_of_atoms": 0.286, "formation_energy_eV_per_atom": -0.36, "structure_is_from": "the Materials Project"}], "energy_above_that_mixture_meV_per_atom": 18}, "notes_on_the_results": {"notes": ["With a gap as narrow as this crystal's, r²SCAN+rVV10 can put the wrong valley lowest, as it does in Ge.", "Through its 4 Se, In1 shares corners with 7 In (In–Se–In 101 to 106°). Through its 1 As and 3 Se, In2 shares corners with 8 In (In–Se/As–In 101 to 114°). Through its 3 As and 1 Se, In3 shares corners with 11 In (In–As/Se–In 106 to 114°).", "Another structure of this formula, one from the Materials Project in space group Cm, is level with the crystal, and has nearly the same volume.", "No moments survive from a start with parallel spins.", "The band gap is direct, at Γ.", "At its size, the gap in r²SCAN+rVV10 is typically 20 to 40% too narrow, by our tests, and can be under half the real one."]}, "run_times": {"relaxation_and_ground_state": ["The learned potential PET-MAD, first guess at the structure, which DFT may not use (14 atoms): 11 s on 4 vCPUs (Intel Xeon).", "r²SCAN+rVV10 single point, 2 runs (14 atoms): 35 s (100 k-points) and 38 s (24 k-points, spin-polarised) on 4 vCPUs (AMD EPYC).", "r²SCAN+rVV10 relaxation (14 atoms, 48 k-points, 6 steps): 21 s on 16 vCPUs (AMD EPYC).", "r²SCAN+rVV10 single point with band energies (14 atoms, 72 k-points, bands at 82 k-points): 29 s on 16 vCPUs (AMD EPYC).", "r²SCAN+rVV10 single point with band energies (14 atoms, 72 k-points, bands at 4 k-points): 29 s on 4 vCPUs (AMD EPYC).", "Together these used 21 vCPU-minutes."]}}